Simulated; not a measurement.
{"formula": "TiPdAgAl", "space_group": "F-43m", "property": "optical response and colour of a metal", "method": {"name": "r²SCAN", "program": "dft", "known_error": "In our tests on 21 metals, its reflectance near 633 nm missed the measured one by 4 percentage points in the median, but by 19 to 28 in copper, TiN and AuAl₂, and in an earlier test by 38 in VN."}, "notes": ["The spectrum is that of independent particles, without local fields or spin–orbit coupling. The free electrons' damping isn't calculated, but taken as 0.1 eV. The transitions between bands are smeared by 0.1 eV, and their lifetimes, which would smooth peaks and dips, are left out.", "A reflectance is a flat surface's at normal incidence, and the colour is that of its mirror reflection in daylight. They and ε are means over polarisations. The film is free-standing and has that mean ε, and the sunlight is AM1.5G. The sphere is far smaller than the wavelength, and a value for a range is a mean over photon energy. The dip is the lowest clear local minimum from 390 to 750 nm, and its place is only rough.", "r²SCAN puts the filled d bands of Ag too high, so any transitions from them begin too low, in a true metal by some tenths of an eV.", "The lowest plasmon is taken as the first energy at which ε₁ rises through zero with an ε₂ under 2, or under 5 if that zero is sharp. The strongest peak of energy loss can lie far higher. Over 8 eV ε₁ often grazes zero, so the plasmon can be many eV wide, and another zero could have counted. Its energy hasn't been tested against measurement."], "structure": {"cell": {"a": 6.301}, "sites": [["Ti", "4a", 0, 0, 0], ["Pd", "4c", 0.25, 0.25, 0.25], ["Ag", "4d", 0.75, 0.75, 0.75], ["Al", "4b", 0.5, 0.5, 0.5]], "relaxed_in": "r²SCAN", "starting_structure": "a calculated one from the Alexandria database"}, "values": {"unscreened_plasma_energy_of_free_electrons_eV": 3.36, "lowest_plasmon_eV": 13.18, "interband_onset_eV": 0.31, "reflectance_percent": {"450 nm": 43, "550 nm": 41, "633 nm": 46, "650 nm": 48}, "permittivity_at_633_nm": {"ε1": 1.8, "ε2": 14}, "dip_in_reflectance": {"wavelength_nm": 540, "reflectance_percent": 40}, "interband_ε2": {"0.5 eV": 23, "0.75 eV": 38, "1 eV": 43, "1.25 eV": 27, "1.5 eV": 18, "2 eV": 14, "3 eV": 15, "5 eV": 10}, "colour_CIELAB": {"L*": 71, "a*": 4, "b*": -1, "C*": 4}, "sunlight_absorbed_by_an_opaque_piece_percent": 49, "daylight_through_a_10_nm_film_percent": 33, "absorption_of_a_small_sphere_in_water_um2_per_um3": {"400 to 700 nm": 14, "700 to 1350 nm": 6.2}, "mean_interband_ε2_from_800_to_2500_nm": 32}, "ground_state": {"method": "r²SCAN", "program": "dft", "energy_above_hull_meV_per_atom": 85, "magnetic_order": "none"}, "notes_on_the_results": {"notes": ["The mean ε₁ first rises through zero at 0.43 eV, but with an ε₂ of 23 that is too damped to count as a plasmon. The lowest zero that is sharp, or has little loss, is the plasmon at 13.18 eV.", "Up to 8 eV, the mean ε₂ of the transitions between bands has local peaks of 45 at 0.9 eV, 15 at 3.0 eV and 14 at 4.5 eV. It first reaches 1 at 0.31 eV. A clear window, in which it stays under 1 just above the plasmon, is looked for only where the plasmon lies under 5 eV.", "The absorption of a small sphere of it in water has no strong, clear peak between 0.5 and 5 eV, but rises to 52 μm² per μm³ by 5 eV. The sphere's plasmon needs ε₁ near −3.5 and a small ε₂."]}, "run_times": {"this_property": ["r²SCAN single point with independent-particle optics (4 atoms, 1,024 k-points, 57 bands, k·p interpolation between the k-points): 17 s on 4 vCPUs (AMD EPYC)."]}}